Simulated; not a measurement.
{"formula": "Fe2NiPtN", "space_group": "P4/mmm", "property": "magnetic moments under pressure", "method": {"name": "r²SCAN, from cells of slightly less and more volume with the shape and atoms relaxed, at 0 K", "program": "our DFT code", "known_error": "In our tests of r²SCAN on three strongly magnetic metals, the net moment's fall with pressure was within 12% of the measured one in two of them, but three times too small in YFe₂, and in 29 crystals whose d ln m/d ln V was 1 or more, another meta-GGA found no magnetic order in half, and typically differed by a factor of two in the rest."}, "notes": ["The values leave out spin–orbit coupling.", "The remaining notes are on the crystal's structure and ground state.", "r²SCAN can give a metal moments that are too large, or that the real one lacks, and can choose the wrong order."], "structure": {"cell": {"a": 3.857, "c": 3.787}, "sites": [["Fe", "2e", 0, 0.5, 0.5], ["Ni", "1a", 0, 0, 0], ["Pt", "1c", 0.5, 0.5, 0], ["N", "1b", 0, 0, 0.5]], "relaxed_in": "r²SCAN", "starting_structure": "a calculated one from the Alexandria database"}, "values": {"log_moment_slope_with_log_volume": 0.29, "hydrostatic_bulk_modulus_GPa": 221}, "ground_state": {"method": "r²SCAN", "program": "our DFT code", "energy_above_hull_meV_per_atom": 7, "magnetic_order": "ferromagnetic"}, "repeats": [{"of": "a calculation under pressure", "report": ["This is VASP's calculation of the response to pressure, in r²SCAN, after the crystal was relaxed again.", "Under pressure: with 2% less and more volume (steps of 0.02 in ln V), and the shape and atoms relaxed, in the same magnetic order, the pressure changes by +4.64 and −4.20 GPa, which is a bulk modulus of 221 GPa.", "The integral of the spin density's size, which is 1.44 μB per atom, changes by −0.58% when squeezed and by +0.47% when stretched, so d ln m/d ln V is 0.26. The net moment changes by −0.023 and +0.016 μB per formula unit.", "To allow for noise, this repeat takes a kink 1.5 times as large as a first run would. It may leave a strained cell's shape less fully relaxed."], "run_times": {"this_calculation": ["The learned potential PET-OMat, finite-difference Hessian to precondition DFT's relaxation, 4 runs (5 atoms): 1 to 9 s each on 4 vCPUs (AMD EPYC), summing to 12 s."]}}], "notes_on_the_results": {"notes": ["With 2% less and more volume (steps of 0.02 in ln V), and the shape and atoms relaxed, in the same magnetic order, the pressure changes by +4.65 and −4.21 GPa, which is a bulk modulus of 221 GPa. Each 1% of volume changes a by 0.37% and c by 0.26%.", "The integral of the spin density's size, which is 1.44 μB per atom, changes by −0.63% when squeezed and by +0.53% when stretched, so d ln m/d ln V is 0.29. The net moment changes by −0.024 and +0.016 μB per formula unit."]}, "run_times": {"this_property": ["Our DFT code, r²SCAN relaxation in a fixed cell, 5 runs (5 atoms, 1,458 k-points, spin-polarised, 1 step): 8 to 11 s each on 16 vCPUs, summing to 47 s."]}}